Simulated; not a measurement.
{"step": "chd* → cyclo[CH2CHCHCHCHCH]* + H*", "abbreviations": {"chd": "1,3-cyclohexadiene, C6H8"}, "face": "Rh(100)", "about": "Part of a network of reactions for the thermal atomic layer deposition of Rh on itself. The slab was cut from the crystal at rev-vdW-DF2's lattice (a = 3.811 Å), and is 7.6 Å thick, with its lowest 60% of atoms held. In rev-vdW-DF2 its surface energy is 14% above that of the lowest face that was tried, (111). In rev-vdW-DF2's tests of this slab with Cl, CO and an adatom, a finer k-mesh than the energies' moved an energy of adsorption by up to 0.01 eV (0.6%), a wider cell (where the site was the same) by 0.007 eV (0.4%), and more held layers by 0.02 eV (1.1%), where the percentages are of those energies' mean size.", "method": "Plane-wave PAW DFT in our DFT code. rev-vdW-DF2 made the structures and vibrations, from starts that learned potentials proposed, and r²SCAN+rVV10, optB88-vdW and RPBE are single points on those structures. optB88-vdW is close kin to rev-vdW-DF2, so their agreement shows little, and RPBE has no dispersion, so it binds large fragments too weakly. A star marks what is adsorbed. Each fragment is alone in its cell on a clean face, where a film that grows is crowded and rough. Energies are electronic, with no zero-point energy unless they say so. The slab is Rh80, with its lowest 48 atoms held, in a cell of 1.16 nm² by 25 Å, with a dipole correction. Its k-mesh is 2×2 shifted for structures and 3×3 for energies, which are extrapolated from a Gaussian smearing of 0.2 eV. Each energy had a search for lower electronic states. rev-vdW-DF2's also tested for a magnet, and the other methods have spin only where it found one. Wavenumbers are with the slab held still, so by the reduced mass the stretch of a bond to one of its atoms is too low, by up to about half where that atom is much the lighter. Reactants and products are each at their lowest found, and apart, from runs that aren't among those timed here. Free molecules and solids were relaxed in rev-vdW-DF2 too, in cells and meshes of their own, and each method has one cutoff for them and the slab. Atoms count as bonded within 1.22 times the sum of their covalent radii plus 0.1 Å, and hollows of different stacking aren't told apart.", "search": "The learned potential PET-MAD began 18 scans and 40 guesses with the bonds half made, and refined the lowest, which it also tried at 24 other places. Another learned potential climbed from 32 copies of the lowest tops. DFT tried 2 of the lowest paths, and a lower one may exist. Moves between sites and conformers are taken to be faster than the step. One calculator jumped between all these structures, which is the likely cause of any warning on its trajectory's energy.", "known_errors": ["Against 15 barriers of small molecules on Ru, Rh, Ir and NiAl, derived from measurements (three are those of functionals that match molecular beams, one of them RPBE), the mean absolute error was 0.41 eV (46% of the mean size) in rev-vdW-DF2, 0.50 (55%) in r²SCAN+rVV10, 0.35 (39%) in optB88-vdW and 0.16 (18%) in RPBE. On average rev-vdW-DF2 put the 7 from the gas 0.56 eV (77%) too low, the 5 splittings on the surface 0.29 eV (31%) too low and the 3 recombinations 0.28 eV (22%) too high. In rev-vdW-DF2, 29 differences between them of over 0.2 eV (0.87 on average) were 58% off, and 86% had the right sign. So rev-vdW-DF2 missed our pass mark (0.2 eV and 25%, with differences under 50% off and 85% right in sign). RPBE met it. Trends between faces are barely tested. No measured case had a halogen, a precursor or a large ligand, or was on Mo or a silicide.", "A random 162 steps were searched again on PET-MAD alone, about three times as hard and from another seed. In rev-vdW-DF2 its top was over 0.1 eV lower (about 14% of a typical barrier) in 24, and that much higher in 11. Only 10 of the lower ones were converged saddles that lead to the products, and those were at most 0.5 eV lower.", "As a test of the program alone, VASP made r²SCAN+rVV10 single points on the same structures for 1099 steps of smaller fragments without spin. Its barriers differed from our DFT code's by a mean 0.004 eV (0.6% of their mean size), and by at most 0.03."], "outcome": "The top is a saddle that was converged on DFT's forces, with a negative curvature along its mode. DFT relaxations from its two sides gave the structures before and after it. Those could stop at 0.05 eV/Å, so either may be a shelf and no true minimum.", "top_above_the_reactants_eV": {"rev-vdW-DF2": 0.18, "r²SCAN+rVV10": 0.16, "optB88-vdW": 0.25, "RPBE": 0.29, "range": "0.13 eV, 59% of their mean size (0.09 eV without RPBE)"}, "top_above_the_free_molecule_eV": {"rev-vdW-DF2": -2.5, "r²SCAN+rVV10": -2.96, "optB88-vdW": -2.33, "RPBE": -0.72, "range": "2.24 eV, 105% of their mean size (0.63 eV without RPBE)", "signs": "agree"}, "reaction_energy_eV": {"rev-vdW-DF2": -0.64, "r²SCAN+rVV10": -0.72, "optB88-vdW": -0.59, "RPBE": -0.49, "range": "0.23 eV, 38% of their mean size (0.13 eV without RPBE)", "signs": "agree"}, "rates": {"about": "By transition-state theory, at kT/h over the highest in free energy of the top and the two sides, with no tunnelling, diffusion or count of equivalent paths. Where two fragments meet, a constant is per site, and is to be multiplied by both coverages. The adsorbate's atoms vibrate harmonically on a rigid slab, with imaginary modes and those under 50 cm⁻¹ raised to that, which understates the entropy of what is loosely bound.", "°C": [200, 300, 400], "forward": {"rev-vdW-DF2_zero_point_change_to_the_top_eV": -0.12, "rev-vdW-DF2_prefactor_over_the_top_at_300_°C_per_s": "6.9e+12", "log10_rate_constant_per_s": {"rev-vdW-DF2": [12.1, 12.3, 12.4], "r²SCAN+rVV10": [12.3, 12.4, 12.6], "optB88-vdW": [11.3, 11.6, 11.9], "RPBE": [10.9, 11.3, 11.6], "range": [1.4, 1.1, 1.0], "range_without_RPBE": [1.0, 0.8, 0.7]}}, "backward": {"rev-vdW-DF2_zero_point_change_to_the_top_eV": 0.01, "rev-vdW-DF2_prefactor_over_the_top_at_300_°C_per_s": "5.4e+12", "log10_rate_constant_per_s": {"rev-vdW-DF2": [3.9, 5.5, 6.6], "r²SCAN+rVV10": [3.2, 4.9, 6.1], "optB88-vdW": [3.7, 5.3, 6.4], "RPBE": [4.4, 5.8, 6.9], "range": [1.2, 0.9, 0.8], "range_without_RPBE": [0.7, 0.6, 0.5]}}, "from_the_gas": {"about": "Of an ideal gas that is trapped at every collision, and then either leaves or takes this step, on 15 sites a nm².", "collisions_per_site_and_s_at_10_Pa": [9000.0, 8200.0, 7600.0], "log10_chance_per_collision": {"rev-vdW-DF2": [0.0, 0.0, 0.0], "r²SCAN+rVV10": [0.0, 0.0, 0.0], "optB88-vdW": [0.0, 0.0, 0.0], "RPBE": [0.0, 0.0, 0.0], "range": [0.0, 0.0, 0.0], "range_without_RPBE": [0.0, 0.0, 0.0]}}}, "in_rev-vdW-DF2": {"apart": {"chd*": "C to 1 Rh (×4); H to 1 Rh", "cyclo[CH2CHCHCHCHCH]*": "C to 2 Rh; C to 1 Rh (×4)", "H*": "H to 2 Rh"}, "along_the_path": {"before": {"eV_against_the_top_on_the_structures_mesh": -0.17, "parting_C7–H8_Å": 1.16, "bonded": "C to 1 Rh (×4); H to 1 Rh"}, "top": {"eV_against_the_top_on_the_structures_mesh": 0.0, "parting_C7–H8_Å": 1.44, "bonded": "C to 1 Rh (×5); H to 1 Rh"}, "after": {"eV_against_the_top_on_the_structures_mesh": -0.83, "parting_C7–H8_Å": 3.73, "bonded": "C to 1 Rh (×5); H to 2 Rh"}}, "at_the_top": {"bonds_to_the_slab_Å": {"C1–Rh(s)": [2.2], "C3–Rh(s)": [2.37], "C5–Rh(s)": [2.13], "C7–Rh(s)": [2.29], "H8–Rh(s)": [1.66], "C13–Rh(s)": [2.11]}, "own_bonds_Å": {"C1–C3": 1.43, "C3–C5": 1.45, "C5–C7": 1.5, "C7–C10": 1.53, "C1–C13": 1.47, "C10–C13": 1.52}, "bader_charge_e": -0.13, "bader_charges_e": {"C1": -0.09, "C3": -0.09, "C5": -0.08, "C7": -0.08, "C10": 0.06, "C13": -0.08}, "work_function_eV": {"clean": 5.37, "with_it": 4.45}, "d_band_centre_of_the_bonded_atoms_when_clean_eV": -1.69, "largest_move_of_a_slab_atom_Å": 0.1, "wavenumbers_cm-1": "814i 69 103 109 259 295 369 394 498 520 527 569 591 754 773 801 816 876 893 902 952 975 1055 1086 1118 1131 1170 1214 1291 1309 1336 1364 1393 1408 1789 2817 2927 2964 2975 3000 3021 3075", "structure_Å": "C1 0.00 0.00 2.12; H2 -0.94 -0.43 2.48; C3 1.17 -0.83 2.14; H4 1.07 -1.87 2.47; C5 2.51 -0.28 2.10; H6 3.29 -0.91 2.54; C7 2.68 1.20 2.29; H8 3.64 1.85 1.43; H9 3.51 1.37 3.00; C10 1.44 1.95 2.76; H11 1.35 1.79 3.86; H12 1.56 3.04 2.61; C13 0.15 1.46 2.12; H14 -0.74 1.98 2.51; Rh(s) -0.04 -0.87 0.10; Rh(s) 2.69 -0.87 0.06; Rh(s) 2.66 1.82 0.08; Rh(s) -0.03 1.82 0.05"}}, "notes": ["No barrier was sought between the gas and its adsorbed state."], "run_times": ["a search for a fragment's poses with the learned potential PET-MAD (94 atoms): 1,141 s on 16 vCPUs (Intel Xeon).", "a search for a step's saddles with the learned potential PET-MAD (94 atoms): 1,528 s on 16 vCPUs (Intel Xeon).", "rev-vdW-DF2 search for a saddle and its ends in our DFT code, with the learned potential PET-MAD choosing the steps (94 atoms): 874 s on 16 vCPUs (AMD EPYC).", "rev-vdW-DF2 relaxation of a slab in our DFT code (80 atoms): 67 s on 16 vCPUs (Intel Xeon).", "rev-vdW-DF2 single point on a slab in our DFT code, with a search for lower electronic states, 3 runs (80 to 94 atoms): 36 to 509 s each on 16 vCPUs (AMD EPYC).", "r²SCAN+rVV10 single point on a slab in our DFT code, with a search for lower electronic states, 2 runs (80 to 94 atoms): 157 to 381 s each on 16 vCPUs (AMD EPYC, Intel Xeon).", "optB88-vdW single point on a slab in our DFT code, with a search for lower electronic states, 2 runs (80 to 94 atoms): 87 to 129 s each on 16 vCPUs (Intel Xeon).", "RPBE single point on a slab in our DFT code, with a search for lower electronic states, 2 runs (80 to 94 atoms): 48 to 153 s each on 16 vCPUs (AMD EPYC, Intel Xeon).", "searches for saddles and their ends with a learned potential, and not DFT (94 atoms): 23 s on one shared H100.", "rev-vdW-DF2 force constants of an adsorbate by finite differences in our DFT code, 3 runs (94 atoms): 448 to 1,041 s each on 16 vCPUs (AMD EPYC, Intel Xeon)."]}